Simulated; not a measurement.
{"formula": "Tl2AuTaS4", "space_group": "Fddd", "property": "Mössbauer parameters", "of": {"nucleus": "197Au"}, "method": {"name": "r²SCAN+rVV10", "program": "dft", "known_error": "Those of linear gold(I) were 11 to 38% too small, and those of square-planar gold(III) up to 1.9 mm/s off, most of all where the measured one is near zero."}, "notes": ["Spin–orbit coupling is left out, which can move the gradients at and beside Tl, Au and Ta. In our tests it moved some heavy elements' by next to nothing, and Bi's in Bi₂Se₃ by over half.", "The remaining notes are on the crystal's structure and ground state.", "The gap in r²SCAN+rVV10 is typically 20 to 30% too narrow, by our tests.", "With spin–orbit coupling a gap in r²SCAN+rVV10 is usually too narrow, so it needn't be nearer the real one than the gap without."], "values": {"sites": {"Au": {"isomer_shift_mm_per_s": null, "quadrupole_splitting_mm_per_s": -1.51, "Vzz_1e21_V_per_m2": -14.1, "asymmetry": 0.29, "Vzz_axis": "along a"}}}, "structure": {"origin_choice": 2, "cell": {"a": 5.806, "b": 13.053, "c": 22.232}, "sites": [["Tl", "16g", 0.125, 0.125, 0.4456], ["Au", "8a", 0.125, 0.125, 0.125], ["Ta", "8b", 0.125, 0.125, 0.625], ["S", "32h", 0.0911, 0.2712, 0.9359]], "relaxed_in": "r²SCAN+rVV10", "starting_structure": "a calculated one from the Alexandria database"}, "ground_state": {"method": "r²SCAN+rVV10", "program": "dft", "energy_above_hull_meV_per_atom": 64, "magnetic_order": "none"}, "notes_on_the_results": {"notes": ["The parameters are for atoms at rest. Velocities are for the γ ray of 77.3 keV. The splitting has the sign of eQVzz, for the ground level's tabulated quadrupole moment Q of +547 mb (Stone, IAEA, INDC(NDS)-0833, 2021).", "At Au the isomer shift comes out as −1.44 mm/s.", "By Löwdin's projections in the DFT code, Au's d orbitals hold 9.66 electrons, and dxy + dx²−y² − (dxz + dyz)/2 − dz² is +0.07, with z along the axis of Vzz. These counts move charge from anions to cations, so they compare only between sites with like neighbours, and to about 0.03 electron. A positive imbalance makes Vzz more positive, but uneven p orbitals, which aren't counted, often outweigh it.", "The isomer shift is against a source in Pt, from the density at the nucleus by a straight line that is fitted to the measured shifts of 12 sites. It misses those by nearly a fifth of their range, so the shift isn't given as a value."]}, "run_times": {"this_property": ["r²SCAN+rVV10 single point with electric field gradients (16 atoms, 120 k-points): 80 s on 4 vCPUs (Intel Xeon).", "r²SCAN+rVV10 single point (16 atoms, 120 k-points): 17 s on 16 vCPUs (Intel Xeon).", "Together these used 9.9 vCPU-minutes."]}}